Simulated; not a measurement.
{"formula": "BaIn2O4", "space_group": "P2_1/m", "property": "point defect", "of": {"defect": "Ba on In's site", "site": ["In", "2e", 0.3457, 0.25, 0.8684]}, "method": {"name": "HSE06 supercell at one k-point, with the atoms held where r²SCAN left them after a search in PBEsol, and corrected for its size", "program": "VASP 6.6.1, with our DFT code for the band gap and the permittivities, and pydefect 0.10.1 for the correction", "known_error": "This sort of defect wasn't checked systematically, but donors' levels deeper than 0.1 eV were 0.3 eV from measured ones on average, and anion vacancies' 0.5 eV; it binds localised holes less deeply than our study in r²SCAN, by up to 2 eV in the widest gaps."}, "notes": ["Each charge's spin was chosen at a k-point that splits degenerate levels, and in PBEsol unless another came close there, so a higher one may be the true one. Only the nearest neighbours are listed, so longer bonds may be left out.", "The remaining notes are on the crystal's structure and ground state.", "The gap in r²SCAN is typically 20 to 30% too narrow, by our tests."], "caution": "Some of these results are doubtful; see the notes after them.", "values": {"host_band_gap_eV": 3.7, "stable_charges": null, "transition_levels": [{"charges": "+2/+1", "above_valence_band_eV": null, "below_conduction_band_eV": null}, {"charges": "+1/0", "above_valence_band_eV": null, "below_conduction_band_eV": null}, {"charges": "0/-1", "above_valence_band_eV": 0.84, "below_conduction_band_eV": 2.86}]}, "structure": {"cell": {"a": 6.379, "b": 4.352, "c": 8.09, "beta": 101.19}, "sites": [["Ba", "2e", 0.2315, 0.25, 0.4267], ["In", "2e", 0.3457, 0.25, 0.8684], ["In", "2e", 0.8442, 0.25, 0.8883], ["O", "2e", 0.0396, 0.25, 0.6946], ["O", "2e", 0.1454, 0.25, 0.0702], ["O", "2e", 0.5593, 0.25, 0.6895], ["O", "2e", 0.6376, 0.25, 0.0693]], "relaxed_in": "r²SCAN", "starting_structure": "a calculated one from the Open Quantum Materials Database"}, "ground_state": {"method": "r²SCAN", "program": "our DFT code", "energy_above_hull_meV_per_atom": 0, "magnetic_order": "none"}, "notes_on_the_results": {"notes": ["Charges from +3 to −1 were calculated, in a supercell of 70 atoms whose images lie 10.2 Å apart. There, at one mean-value k-point, away from Γ, VASP relaxed 18 defect structures with PBEsol, and then, with r²SCAN, the best at each charge that the defect held. A relaxation stops, often at its first step in the second functional, once it is predicted to gain under 4 meV more in the first or 8 meV in the second, and that gain is counted. One that runs out of steps may have up to 50 meV left. The size correction (after Kumagai and Oba) uses a static permittivity of 10.5 to 13.6 by axis. Of two sites it is on the one that is lowest at a charge of −1, by 1.23 eV in PBEsol. Its other charges were started only there, and on another site its levels may differ.", "VASP then ran HSE06 on five of the defect's structures and on the perfect cell, with the atoms held. Those are the states that were stable in r²SCAN or might become so, and the hybrid hasn't tested any other charge. The valence-band top is the perfect cell's highest level, moved by r²SCAN's step from its k-point to the true top, and the gap of 3.7 eV is HSE06's by our DFT code.", "A carrier is widely spread in the hybrid. In so small a cell its exchange with itself and the size correction then make its level too deep, so that isn't settled.", "As the Fermi level rises through the gap, the defect's charge seems to go from +2 to +1, then 0, then −1. (+2/+1) isn't settled, and came out 0.15 eV above the valence-band top and 3.55 eV below the conduction-band bottom. (+1/0) isn't settled, and came out 0.31 eV above the valence-band top and 3.40 eV below the conduction-band bottom. (0/−1) lies 0.84 eV above the valence-band top and 2.86 eV below the conduction-band bottom.", "Counting from the valence-band top, the study from r²SCAN's energies, in the same gap, has (+2/0) unsettled at 0.19 eV; (0/−1) at 1.17 eV. That study's energy at a charge of 0 isn't plain r²SCAN's, whose self-interaction tends to spread a carrier. The trapped hole's energy is taken from its orbital, as calculated in the same structure without that carrier.", "At a charge of −1, it has 6 O at 2.50 to 2.67 Å, where In had 6 O at 2.17 to 2.26 Å, and lies 0.3 Å off the site. At a charge of 0, with one unpaired electron and 85% of the atoms' spin on two O, it has 6 O at 2.43 to 2.63 Å, where In had 6 O at 2.17 to 2.26 Å. At a charge of +1, with two unpaired electrons and 65% of the atoms' spin on three O, it has 6 O at 2.47 to 2.60 Å, where In had 6 O at 2.17 to 2.26 Å, and lies 0.3 Å off the site. At a charge of +2, with one unpaired electron and 72% of the atoms' spin on two O, it has 6 O at 2.44 to 2.64 Å, where In had 6 O at 2.17 to 2.26 Å, and lies 0.4 Å off the site, and one O atom has moved 3.2 Å off its site, and two O have formed a bond of 1.43 Å.", "At a charge of +2, HSE06 leaves a force of 2.2 eV/Å, net of any in the perfect cell, on an atom, so that state might gain up to some tenths of an eV by relaxing. At a charge of +1 a carrier has a wide orbital, which in so small a cell gains up to 0.12 eV too much by exchange with itself, so it may be bound that much less. With self-interaction taken out, the study in r²SCAN traps a hole 1.17 eV from the valence-band top, at a charge of 0. Methods can differ by half an eV or more on such a carrier, even on one structure.", "That near the valence-band top, and at so high a charge, (+2/+1) may not lie in the gap at all, given the error of the correction for the cell's size.", "HSE06 often makes so wide a gap too narrow, by a few tenths of an eV or, in the widest, by over 2 eV, so levels may lie further from one edge or both than is given, and one just inside the true gap may be missed."]}, "run_times": {"this_property": ["Our DFT code, r²SCAN single point (14 atoms, 48 k-points): 9 s on 4 vCPUs (AMD EPYC).", "Our DFT code, HSE06 single point with band energies (14 atoms, 50 k-points, bands at 1 k-point): 73 s on 16 vCPUs (AMD EPYC).", "Our DFT code, r²SCAN single point with band energies (14 atoms, 80 k-points, bands at 4 k-points): 11 s on 4 vCPUs (AMD EPYC).", "Our DFT code, r²SCAN DFPT Γ-point phonons, permittivity and Born charges with their ground state (14 atoms, 72 k-points, further k-points of its own for the field's response): 38 s on 16 vCPUs (AMD EPYC).", "pydefect, finite-size charge corrections, 31 runs: 2 to 4 s each on 4 vCPUs (AMD EPYC), summing to 80 s.", "Its runs, timed or not, include those on the perfect crystal, and the semilocal search for the defect's structures."]}}